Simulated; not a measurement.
{"material": "amorphous Nd₀.₉La₀.₁O₁.₅ on 4H-SiC", "family": "amorphous insulators on GaN and silicon carbide", "design": {"channel": "4H-SiC", "host": "Nd", "guest": "La", "share": 0.1, "nitrogen": 0}, "what": "one cell of amorphous Nd₀.₉La₀.₁O₁.₅", "formula": "La4Nd34O57", "method": "Quenched from the melt with the learned potential PET-MAD, which also gave the vibrations, and relaxed with its cell in r²SCAN (our DFT code). The gap with vibrations is from one snapshot, so its difference from the gap at rest is noisy. A gap is at Γ. It passes over one filled level for every 20 anions, and up to as many empty ones that are spread over fewer than ten atoms. The optical permittivity is from r²SCAN in VASP.", "check_against_measurements": {"summary": "Barriers for holes were compared with 18 photoemission values from three groups, mostly of simple oxides on GaN. A change of insulator within one group's values was 0.63 eV off, against 1.03 eV for predicting no change, but among the metal oxides alone it was hardly better than predicting no change. Barriers for electrons failed the same check (1.6 eV off, no better than no change), and oxynitrides, the interface's own dipole and the other properties are unchecked.", "properties": {"barrier for holes": {"bar": "missed, with an error in a change of 0.63 eV, where 0.5 was allowed and predicting no change gives 1.03", "least_change_taken_as_resolved": "0.65 eV"}}, "failed": {"barrier for electrons": "an error in a change of 1.63 eV, against a bar of 0.50 and 1.60 for predicting no change"}}, "known_limit": "Against 12 measured cases on GaN and SiC, ten of this method's conduction edges were within about 0.8 eV, as often high as low. MgO's was about 3 eV too low, and that of an oxide of Al and Ti 1.5 eV too high. So a change in the barrier for electrons between insulators was no better than predicting none. Where our DFT code holds a lanthanide's 4f shell in the core, it uses pslibrary's PAW files with an added f projector. That projector was set by agreement with VASP, so a repeat in VASP isn't wholly independent.", "caveats": ["The learned potential treated Nd as La. DFT has Nd with its 4f shell in the core, so the edges leave out any 4f levels.", "By our own rule, a cell is partly crystallised if its cations' strongest Bragg peak is over half a perfect crystal's. Glassy ones have 0.15 to 0.4 of it, and some lie between.", "The hybrid's gaps of these glasses can miss those of real films by about 2 eV either way. Silica's is 9.9 eV against a measured 8.9 (Afanas'ev and Stesmans, 2000), and MgO's barriers on GaN are 2.3 eV for holes and 0.1 for electrons, against a measured 1.2 and 2.8 (Supardan and colleagues, 2019)."], "quench_ps": 14.1, "partly_crystallised": true, "density_g_cm3": 6.478, "optical_permittivity_zz": 4.123, "gap_ev": {"r2scan": 3.801, "hse06": 4.744, "dielectric_dependent_pbe0": 5.411, "dielectric_dependent_pbe0_with_vibrations": 5.286}, "cations": {"La": {"anions_around": 6.5, "median_bond_angstrom": 2.488}, "Nd": {"anions_around": 6.029, "median_bond_angstrom": 2.394}}, "largest_force_left_ev_angstrom": 0.05, "structure_from_learned_potential": {"lattice_angstrom": [[11.916, 0.0, 0.0], [0.0, 11.916, 0.0], [0.0, 0.0, 11.916]], "sites_fractional": [["O", 0.7855, 0.7374, 0.0137], ["Nd", 0.9149, 0.8942, 0.0115], ["O", 0.7579, 0.3508, 0.3225], ["O", 0.7663, 0.135, 0.7494], ["Nd", 0.4011, 0.0655, 0.9981], ["O", 0.0363, 0.7124, 0.4003], ["O", 0.8836, 0.0281, 0.5265], ["O", 0.4051, 0.1091, 0.6074], ["O", 0.0942, 0.0767, 0.8138], ["O", 0.2872, 0.4869, 0.2652], ["O", 0.416, 0.9951, 0.3546], ["O", 0.963, 0.2134, 0.3126], ["O", 0.0819, 0.7684, 0.9449], ["Nd", 0.961, 0.1312, 0.6827], ["Nd", 0.9235, 0.8799, 0.3937], ["Nd", 0.3782, 0.8256, 0.2576], ["O", 0.2177, 0.3206, 0.8247], ["Nd", 0.0884, 0.3123, 0.4538], ["O", 0.485, 0.9044, 0.086], ["O", 0.812, 0.7841, 0.5493], ["Nd", 0.7712, 0.1659, 0.9551], ["Nd", 0.7943, 0.1863, 0.4396], ["Nd", 0.2399, 0.0445, 0.4619], ["Nd", 0.0241, 0.5767, 0.9756], ["O", 0.7398, 0.8502, 0.3043], ["Nd", 0.6197, 0.8324, 0.928], ["O", 0.6385, 0.0696, 0.5411], ["O", 0.4758, 0.5683, 0.9547], ["O", 0.4598, 0.7776, 0.8391], ["O", 0.7707, 0.3298, 0.0632], ["Nd", 0.6112, 0.305, 0.1828], ["La", 0.7344, 0.9459, 0.6524], ["O", 0.877, 0.5277, 0.8577], ["Nd", 0.263, 0.1532, 0.7394], ["O", 0.0885, 0.3762, 0.0944], ["O", 0.4922, 0.3584, 0.3682], ["Nd", 0.1361, 0.6123, 0.2589], ["Nd", 0.6401, 0.9869, 0.1882], ["O", 0.7659, 0.6054, 0.3813], ["O", 0.4284, 0.3635, 0.0934], ["O", 0.188, 0.4791, 0.5264], ["O", 0.6681, 0.2979, 0.5721], ["Nd", 0.6346, 0.7494, 0.4467], ["Nd", 0.1974, 0.5012, 0.7232], ["O", 0.0224, 0.4676, 0.3461], ["O", 0.2877, 0.6926, 0.3887], ["Nd", 0.2614, 0.3115, 0.1832], ["Nd", 0.9298, 0.5747, 0.4857], ["Nd", 0.5015, 0.1538, 0.4346], ["O", 0.9495, 0.1077, 0.037], ["O", 0.2904, 0.6885, 0.7047], ["Nd", 0.9119, 0.38, 0.203], ["O", 0.3898, 0.462, 0.7075], ["La", 0.0626, 0.0789, 0.2101], ["Nd", 0.3632, 0.5019, 0.4465], ["O", 0.5638, 0.8105, 0.6158], ["Nd", 0.3017, 0.7208, 0.9349], ["O", 0.526, 0.5884, 0.5139], ["Nd", 0.5784, 0.182, 0.7166], ["Nd", 0.4517, 0.5607, 0.1503], ["O", 0.6308, 0.3602, 0.837], ["O", 0.208, 0.5535, 0.9135], ["Nd", 0.1106, 0.8865, 0.7887], ["O", 0.2277, 0.1416, 0.078], ["Nd", 0.8053, 0.3713, 0.719], ["Nd", 0.4108, 0.3861, 0.8905], ["La", 0.0779, 0.2358, 0.9502], ["Nd", 0.6569, 0.4511, 0.4567], ["Nd", 0.5034, 0.6277, 0.713], ["O", 0.6479, 0.1414, 0.3045], ["O", 0.4263, 0.1912, 0.8506], ["O", 0.2142, 0.204, 0.3402], ["O", 0.787, 0.5315, 0.6146], ["Nd", 0.7683, 0.674, 0.1978], ["O", 0.5287, 0.7139, 0.2681], ["O", 0.9037, 0.8896, 0.7845], ["Nd", 0.8511, 0.6901, 0.7341], ["O", 0.2949, 0.698, 0.1306], ["O", 0.9223, 0.2965, 0.5673], ["O", 0.1132, 0.9566, 0.3603], ["O", 0.2178, 0.9172, 0.6175], ["La", 0.4198, 0.9091, 0.6999], ["O", 0.9496, 0.9184, 0.1967], ["O", 0.6711, 0.6665, 0.8147], ["O", 0.9298, 0.2664, 0.8342], ["O", 0.5807, 0.984, 0.7948], ["Nd", 0.6938, 0.5142, 0.9496], ["O", 0.1412, 0.1723, 0.5847], ["O", 0.9506, 0.5884, 0.1526], ["Nd", 0.1821, 0.7367, 0.5436], ["O", 0.0361, 0.6512, 0.6554], ["O", 0.6471, 0.5256, 0.1409], ["O", 0.5818, 0.1443, 0.0713], ["O", 0.2962, 0.9531, 0.8583], ["O", 0.7384, 0.9754, 0.0189]]}, "structure_after_r2scan": {"lattice_angstrom": [[11.919, -0.712, -0.006], [-0.712, 11.582, -0.286], [-0.006, -0.286, 11.883]], "sites_fractional": [["O", 0.8413, 0.7019, 0.0194], ["Nd", 0.9132, 0.8945, 0.0084], ["O", 0.7665, 0.3474, 0.3295], ["O", 0.7814, 0.169, 0.7722], ["Nd", 0.4014, 0.0622, 0.0003], ["O", 0.9773, 0.7192, 0.3746], ["O", 0.8881, 0.0469, 0.5457], ["O", 0.4101, 0.1128, 0.6113], ["O", 0.0896, 0.0826, 0.8249], ["O", 0.3261, 0.489, 0.2758], ["O", 0.3788, 0.996, 0.3642], ["O", 0.9532, 0.1875, 0.3237], ["O", 0.0817, 0.792, 0.9441], ["Nd", 0.9757, 0.1614, 0.6971], ["Nd", 0.9107, 0.8994, 0.4016], ["Nd", 0.3431, 0.8271, 0.2487], ["O", 0.2498, 0.3051, 0.8626], ["Nd", 0.0828, 0.3147, 0.457], ["O", 0.4483, 0.8825, 0.0678], ["O", 0.7998, 0.7989, 0.5439], ["Nd", 0.7569, 0.1343, 0.9691], ["Nd", 0.793, 0.1839, 0.4515], ["Nd", 0.2405, 0.0761, 0.4805], ["Nd", 0.0009, 0.5981, 0.9539], ["O", 0.7454, 0.8402, 0.2967], ["Nd", 0.5821, 0.8324, 0.9194], ["O", 0.6404, 0.0559, 0.5525], ["O", 0.5063, 0.586, 0.9633], ["O", 0.426, 0.7564, 0.8103], ["O", 0.7784, 0.3086, 0.0666], ["Nd", 0.621, 0.2918, 0.1825], ["La", 0.7349, 0.9485, 0.6638], ["O", 0.8602, 0.5448, 0.8311], ["Nd", 0.2717, 0.1347, 0.7555], ["O", 0.1281, 0.3469, 0.149], ["O", 0.4949, 0.3019, 0.3413], ["Nd", 0.1518, 0.5514, 0.2201], ["Nd", 0.6264, 0.9456, 0.1967], ["O", 0.7489, 0.5949, 0.3793], ["O", 0.4607, 0.3672, 0.0947], ["O", 0.1803, 0.4754, 0.5466], ["O", 0.6579, 0.2866, 0.5671], ["Nd", 0.6343, 0.7385, 0.437], ["Nd", 0.1873, 0.4387, 0.737], ["O", 0.0207, 0.4582, 0.3514], ["O", 0.235, 0.6935, 0.352], ["Nd", 0.3166, 0.2972, 0.2192], ["Nd", 0.9146, 0.5639, 0.4688], ["Nd", 0.5153, 0.1324, 0.4368], ["O", 0.9423, 0.1155, 0.0457], ["O", 0.3169, 0.7339, 0.5746], ["Nd", 0.9187, 0.3418, 0.2046], ["O", 0.3815, 0.4703, 0.7309], ["La", 0.0746, 0.0765, 0.2204], ["Nd", 0.3307, 0.5703, 0.4639], ["O", 0.5707, 0.8042, 0.6137], ["Nd", 0.2803, 0.745, 0.9391], ["O", 0.5203, 0.5725, 0.5051], ["Nd", 0.5825, 0.1792, 0.7226], ["Nd", 0.4738, 0.5765, 0.1521], ["O", 0.6289, 0.3798, 0.8243], ["O", 0.1743, 0.5804, 0.8733], ["Nd", 0.0896, 0.8849, 0.7764], ["O", 0.2495, 0.1277, 0.0987], ["Nd", 0.8099, 0.3797, 0.722], ["Nd", 0.438, 0.3862, 0.8947], ["La", 0.0935, 0.2448, 0.9695], ["Nd", 0.6379, 0.4348, 0.4538], ["Nd", 0.5148, 0.6227, 0.7044], ["O", 0.6547, 0.1092, 0.3066], ["O", 0.4404, 0.1862, 0.8556], ["O", 0.2017, 0.2051, 0.3523], ["O", 0.7724, 0.5258, 0.6037], ["Nd", 0.8335, 0.6722, 0.2125], ["O", 0.5054, 0.7582, 0.2775], ["O", 0.8933, 0.8913, 0.7962], ["Nd", 0.8374, 0.6986, 0.7113], ["O", 0.2856, 0.6723, 0.1141], ["O", 0.9225, 0.3101, 0.5717], ["O", 0.1102, 0.9511, 0.3907], ["O", 0.2046, 0.9443, 0.6244], ["La", 0.409, 0.8918, 0.6706], ["O", 0.9606, 0.9024, 0.1943], ["O", 0.6707, 0.6941, 0.8179], ["O", 0.0067, 0.3337, 0.8179], ["O", 0.5884, 0.99, 0.8113], ["Nd", 0.6977, 0.5488, 0.9536], ["O", 0.1562, 0.2118, 0.6131], ["O", 0.9694, 0.5413, 0.1343], ["Nd", 0.1454, 0.7827, 0.4982], ["O", 0.0209, 0.7171, 0.6372], ["O", 0.6645, 0.5542, 0.1469], ["O", 0.5845, 0.1201, 0.0747], ["O", 0.2929, 0.9482, 0.8523], ["O", 0.7271, 0.9377, 0.0322]]}, "run_times": ["r²SCAN and HSE06 on the channel's crystal in our DFT code (8 atoms): 8 s on 16 vCPUs (Intel Xeon).", "melt, quench and vibrations of the glass with PET-MAD, 6 runs (95 atoms): 1,257 to 1,837 s each on 4 vCPUs (AMD EPYC).", "r²SCAN relaxation of the glass in our DFT code, 6 runs (95 atoms): 198 to 1,116 s each on 16 vCPUs (Intel Xeon).", "levels of the glass in our DFT code, once with HSE06 and twice with dielectric-dependent PBE0, 6 runs (95 atoms): 333 to 996 s each on 16 vCPUs (AMD EPYC, Intel Xeon).", "melt and quench of the insulator on the channel with PET-MAD, 10 runs (265 atoms): 1,030 to 1,501 s each on 16 vCPUs (AMD EPYC).", "r²SCAN relaxation of the stack in our DFT code, 10 runs (361 atoms): 321 to 881 s each on 16 vCPUs (Intel Xeon)."]}